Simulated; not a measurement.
{"formula": "Mg2SnO4", "space_group": "Imma", "property": "large polarons", "method": {"name": "r²SCAN, by Fröhlich's model and Feynman's solution of it, from the band masses, the Born charges and the vibrations at Γ", "program": "dft", "known_error": "In our tests on six simple semiconductors and halides, the electrons' coupling lay within 20% of the value that follows from measurements in five (listed by Devreese, arXiv:cond-mat/0004497) and was half of it in CuCl (whose measured phonon we took from memory), and holes, edges of d or f bands and compounds of Pb, Bi or Po weren't tested."}, "notes": ["Spin–orbit coupling is left out. Where an edge is made of the levels of Sn, other than s levels, it can change that carrier's mass severalfold, and the other values change with the mass.", "Masses are in electron masses, at the polar phonons' energy from each band edge, and α is the Fröhlich coupling. The model leaves out short-range forces, which can trap a carrier whatever its α.", "Here k is in the reciprocal vectors of the cell that is given.", "The remaining notes are on the crystal's structure and ground state.", "The gap in r²SCAN is typically 20 to 30% too narrow, by our tests."], "caution": "Some of these results are doubtful; see the notes after them.", "values": {"electron_frohlich_coupling": 1.41, "electron_polaron_binding_meV": 114, "electron_polaron_mass_m_e": 0.43, "hole_frohlich_coupling": null, "hole_polaron_binding_meV": null, "hole_polaron_mass_m_e": null, "mean_longitudinal_polar_phonon_meV": 79}, "structure": {"cell": {"a": 6.046, "b": 6.216, "c": 8.596}, "sites": [["Mg", "4c", 0.25, 0.25, 0.25], ["Mg", "4e", 0, 0.25, 0.6371], ["Sn", "4a", 0, 0, 0], ["O", "8h", 0, 0.0181, 0.2357], ["O", "8i", 0.2334, 0.25, 0.0037]], "relaxed_in": "r²SCAN", "starting_structure": "a calculated one from the Materials Project"}, "ground_state": {"method": "r²SCAN", "program": "dft", "energy_above_hull_meV_per_atom": 10, "magnetic_order": "none"}, "notes_on_the_results": {"notes": ["ε∞ is 3.24 and ε₀ is 8.11, and 1/ε∞ − 1/ε₀, as a mean over directions, is 0.185. The longitudinal polar modes that screen most lie between 62 and 89 meV.", "Electrons, at Γ: the conductivity mass is 0.33, and α uses ⟨√m⟩² = 0.33. Summed over the polar modes, α is 1.41, and with a mean phonon of 79 meV the length √(ħ/2mω) is 12.0 Å. The polaron is bound by 114 meV, and its mass is 0.43.", "Holes, at the zone-boundary point k = (0, 0.5, 0.5): the conductivity mass is 3.0, and α uses ⟨√m⟩² = 6.8. Summed over the polar modes, α is 6.20, and with a mean phonon of 80 meV the length √(ħ/2mω) is 2.6 Å. The polaron is bound by 559 meV, and its mass is 790. With the band's anisotropy, the coupling is taken to add to the polaron's mass as α = 11.86 would in a round band. By direction and band, the masses run from about 0.89 to 70 or more, so one mass stands for them only roughly. The polaron's binding and mass are unsure, since so strongly coupled a carrier may well trap itself and hop, which a large polaron's model doesn't describe. None of these numbers for the holes counts as a value, since in r²SCAN another valley at Γ, or a flat stretch of the band, lies within 0.05 eV of their edge, and the model leaves that out.", "The remaining notes are on the crystal's structure and ground state.", "The crystal lies 10 meV per atom above another structure of this formula, one from Alexandria in space group P4_122."]}, "run_times": {"this_property": ["r²SCAN DFPT Γ-point phonons, permittivity and Born charges with their ground state (14 atoms, 4×4×4 k-mesh, further k-points of its own for the field's response): 23 s on 16 vCPUs (AMD EPYC).", "r²SCAN single point with band energies, 3 runs (14 atoms, 4×4×4 k-mesh): from 12 s (bands at 4 k-points) to 15 s (bands at 56 k-points) on 4 vCPUs (AMD EPYC), summing to 39 s.", "r²SCAN single point with band energies (14 atoms, 4×4×4 k-mesh, bands at 105 k-points): 9 s on 16 vCPUs (AMD EPYC).", "Together these used 11 vCPU-minutes."]}}